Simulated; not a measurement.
{"property": "hyperfine couplings of a paramagnetic defect, as ESR and ENDOR would see them", "host": "zinc-blende InP", "formula": "InP", "defect": "Fe on a site of In", "symbol": "Fe_In", "charge": 0, "spin_S": "5/2", "method": "HSE06 in the plane-wave PAW program VASP 6.6.1 (a patched build), in a supercell at a fixed spin. The starting structure and the spin came from an earlier search over sites, shapes and spins, in r²SCAN and HSE06 in our DFT code.", "no_result": "Its calculation didn't finish. So it has no couplings here, which says nothing of the real defect's.", "run_times": ["an HSE06 relaxation and hyperfine couplings in VASP, with no result as it passed its time limit: 60,004 s on 32 vCPUs (AMD EPYC)."]}